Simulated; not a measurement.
{"series": "CH3NC(CH3)O* + O* → CH3C(O)NCH2* + OH*, on the clean faces of conductors", "what_changes": "the face", "about": "These values are gathered from the members' own records, and the series may have further members that aren't given here. A pair of members is compared in the methods that have both. The methods disagree on it if two put it in opposite orders, each by more than any stated margin, and it's otherwise too close to tell if one is within that margin. Signs are counted likewise. A percentage is null where the mean size is within the margin. Agreement between methods doesn't show that they're right.", "quantities": [{"quantity": "the reaction's energy, in eV", "methods_and_checks": ["Plane-wave PAW DFT. rev-vdW-DF2 made the structures and vibrations, from starts that learned potentials proposed, and r²SCAN+rVV10, optB88-vdW and RPBE are single points on those structures. optB88-vdW is close kin to rev-vdW-DF2, so their agreement shows little, and RPBE has no dispersion, so it binds large fragments too weakly. A star marks what is adsorbed. Each fragment is alone in its cell on a clean face, where a film that grows is crowded and rough. Energies are electronic, with no zero-point energy unless they say so. Against 9 binding energies of H, O and small molecules on Ru, Rh and Ir, derived from measurements, the mean absolute error was 0.33 eV (29% of the mean size) in rev-vdW-DF2, 0.49 (43%) in r²SCAN+rVV10, 0.33 (29%) in optB88-vdW and 0.29 (25%) in RPBE. In rev-vdW-DF2, all of them were too strong. RPBE's error is mostly that of NH₃ and two alkanes, which it binds too weakly or not at all. In rev-vdW-DF2, 7 differences between them of over 0.2 eV (0.61 on average) were 25% off, and 100% had the right sign. So rev-vdW-DF2 missed our pass mark (0.2 eV and 25%, with differences under 50% off and 85% right in sign). Trends between faces are barely tested. No measured case had a halogen, a precursor or a large ligand, or was on Mo or a compound."], "members": [{"member": "Co(0001)", "rev-vdW-DF2": 0.32, "r²SCAN+rVV10": 0.33, "optB88-vdW": 0.38, "RPBE": 0.46}, {"member": "Cu(111)", "rev-vdW-DF2": 0.18, "r²SCAN+rVV10": 0.08, "optB88-vdW": 0.25, "RPBE": 0.45}, {"member": "Ir(111)", "rev-vdW-DF2": 0.18, "r²SCAN+rVV10": 0.13, "optB88-vdW": 0.27, "RPBE": 0.4}, {"member": "Ni(111)", "rev-vdW-DF2": 0.17, "r²SCAN+rVV10": -0.03, "optB88-vdW": 0.25, "RPBE": 0.47}, {"member": "Rh(111)", "rev-vdW-DF2": 0.1, "r²SCAN+rVV10": 0.02, "optB88-vdW": 0.19, "RPBE": 0.43}, {"member": "Ru(0001)", "rev-vdW-DF2": 0.4, "r²SCAN+rVV10": 0.47, "optB88-vdW": 0.46, "RPBE": 0.48}, {"member": "Ru(10-15)", "rev-vdW-DF2": 0.37, "r²SCAN+rVV10": 0.37, "optB88-vdW": 0.42, "RPBE": 0.43}], "agreement": {"margin": 0.05, "all methods but RPBE": {"on_each_member's_sign": {"agree": 5, "disagree": 0, "too_close_to_tell": 2}, "on_each_pair's_order": {"agree": 15, "disagree": 0, "too_close_to_tell": 6}}, "all methods": {"on_each_member's_sign": {"agree": 5, "disagree": 0, "too_close_to_tell": 2}, "on_each_pair's_order": {"agree": 2, "disagree": 1, "too_close_to_tell": 18}}, "r²SCAN+rVV10 against rev-vdW-DF2": {"on_each_member's_sign": {"agree": 5, "disagree": 0, "too_close_to_tell": 2}, "on_each_pair's_order": {"agree": 15, "disagree": 0, "too_close_to_tell": 6}, "mean_difference": -0.05, "mean_absolute_difference_as_percent_of_the_mean_size": 29.7, "mean_absolute_difference_in_changes_between_members_as_percent_of_their_mean_size": 77.1}, "optB88-vdW against rev-vdW-DF2": {"on_each_member's_sign": {"agree": 7, "disagree": 0}, "on_each_pair's_order": {"agree": 16, "disagree": 0, "too_close_to_tell": 5}, "mean_difference": 0.0714, "mean_absolute_difference_as_percent_of_the_mean_size": 29.1, "mean_absolute_difference_in_changes_between_members_as_percent_of_their_mean_size": 13.9}, "RPBE against rev-vdW-DF2": {"on_each_member's_sign": {"agree": 7, "disagree": 0}, "on_each_pair's_order": {"agree": 2, "disagree": 0, "too_close_to_tell": 19}, "mean_difference": 0.2, "mean_absolute_difference_as_percent_of_the_mean_size": 81.4, "mean_absolute_difference_in_changes_between_members_as_percent_of_their_mean_size": 95.8}}}, {"quantity": "the barrier, as the rise from the reactants to the highest of them, the top and the products, in eV", "methods_and_checks": ["Plane-wave PAW DFT. rev-vdW-DF2 made the structures and vibrations, from starts that learned potentials proposed, and r²SCAN+rVV10, optB88-vdW and RPBE are single points on those structures. optB88-vdW is close kin to rev-vdW-DF2, so their agreement shows little, and RPBE has no dispersion, so it binds large fragments too weakly. A star marks what is adsorbed. Each fragment is alone in its cell on a clean face, where a film that grows is crowded and rough. Energies are electronic, with no zero-point energy unless they say so. Against 15 barriers of small molecules on Ru, Rh, Ir and NiAl, derived from measurements (three are those of functionals that match molecular beams, one of them RPBE), the mean absolute error was 0.41 eV (46% of the mean size) in rev-vdW-DF2, 0.50 (55%) in r²SCAN+rVV10, 0.35 (39%) in optB88-vdW and 0.16 (18%) in RPBE. On average rev-vdW-DF2 put the 7 from the gas 0.56 eV (77%) too low, the 5 splittings on the surface 0.29 eV (31%) too low and the 3 recombinations 0.28 eV (22%) too high. In rev-vdW-DF2, 29 differences between them of over 0.2 eV (0.87 on average) were 58% off, and 86% had the right sign. So rev-vdW-DF2 missed our pass mark (0.2 eV and 25%, with differences under 50% off and 85% right in sign). RPBE met it. Trends between faces are barely tested. No measured case had a halogen, a precursor or a large ligand, or was on Mo or a silicide."], "members": [{"member": "Co(0001)", "rev-vdW-DF2": 1.27, "r²SCAN+rVV10": 1.13, "optB88-vdW": 1.36, "RPBE": 1.39}, {"member": "Cu(111)", "rev-vdW-DF2": 1.02, "r²SCAN+rVV10": 1.14, "optB88-vdW": 1.06, "RPBE": 1.11}, {"member": "Ir(111)", "rev-vdW-DF2": 1.52, "r²SCAN+rVV10": 1.58, "optB88-vdW": 1.62, "RPBE": 1.76}, {"member": "Ni(111)", "note": "The top had the program's warning on its electronic state: unconfirmed state.", "rev-vdW-DF2": 1.4, "r²SCAN+rVV10": 1.27, "optB88-vdW": 1.43, "RPBE": 1.53}, {"member": "Rh(111)", "rev-vdW-DF2": 1.37, "r²SCAN+rVV10": 1.4, "optB88-vdW": 1.5, "RPBE": 1.68}, {"member": "Ru(0001)", "rev-vdW-DF2": 1.42, "r²SCAN+rVV10": 1.5, "optB88-vdW": 1.51, "RPBE": 1.53}, {"member": "Ru(10-15)", "rev-vdW-DF2": 1.72, "r²SCAN+rVV10": 1.72, "optB88-vdW": 1.82, "RPBE": 2.11}], "agreement": {"margin": 0.05, "all methods but RPBE": {"on_each_member's_sign": {"agree": 7, "disagree": 0}, "on_each_pair's_order": {"agree": 17, "disagree": 0, "too_close_to_tell": 4}}, "all methods": {"on_each_member's_sign": {"agree": 7, "disagree": 0}, "on_each_pair's_order": {"agree": 17, "disagree": 1, "too_close_to_tell": 3}}, "r²SCAN+rVV10 against rev-vdW-DF2": {"on_each_member's_sign": {"agree": 7, "disagree": 0}, "on_each_pair's_order": {"agree": 17, "disagree": 0, "too_close_to_tell": 4}, "mean_difference": 0.00286, "mean_absolute_difference_as_percent_of_the_mean_size": 5.8, "mean_absolute_difference_in_changes_between_members_as_percent_of_their_mean_size": 47.5}, "optB88-vdW against rev-vdW-DF2": {"on_each_member's_sign": {"agree": 7, "disagree": 0}, "on_each_pair's_order": {"agree": 18, "disagree": 0, "too_close_to_tell": 3}, "mean_difference": 0.0829, "mean_absolute_difference_as_percent_of_the_mean_size": 6.0, "mean_absolute_difference_in_changes_between_members_as_percent_of_their_mean_size": 16.2}, "RPBE against rev-vdW-DF2": {"on_each_member's_sign": {"agree": 7, "disagree": 0}, "on_each_pair's_order": {"agree": 18, "disagree": 0, "too_close_to_tell": 3}, "mean_difference": 0.199, "mean_absolute_difference_as_percent_of_the_mean_size": 14.3, "mean_absolute_difference_in_changes_between_members_as_percent_of_their_mean_size": 53.6}}}]}